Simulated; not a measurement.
{"formula": "La6Rh3Te", "space_group": "P2_1/m", "property": "relaxed structure and formation energy", "method": {"name": "r²SCAN", "program": "dft", "known_error": "On alloys and other crystals with few anions or none in our tests, it missed measured formation enthalpies by 0.05 eV per atom and volumes by 1.5% on average. Its competing phases and elements may have used any of our builds. Put on one zero, their energies agreed within 0.13 meV per atom in nine of ten, but about one magnetic run in fifty ended in another state."}, "notes": ["The values with spin–orbit coupling rest on a further run, with no atom moved. All the others leave it out.", "The hull is built from a list of measured and predicted phases of these elements, in the same method. Most of those were relaxed by a learned potential and then loosely by DFT, which in a few left the potential's cell as it was.", "In our tests the cohesive energies of 22 transition metals missed by 0.4 eV per atom on average, and a compound carries its elements' errors in proportion.", "The states at the Fermi level are averaged over about 0.1 eV.", "A label such as La1 counts that element's sites, in the structure's order.", "The formation energy is relative to double hcp La, fcc Rh and trigonal Te.", "Our list of phases has no other structure of this formula, so none was compared."], "structure": {"cell": {"a": 12.274, "b": 4.253, "c": 12.412, "beta": 108.57}, "sites": [["La", "2e", 0.0345, 0.25, 0.4015], ["La", "2e", 0.1106, 0.25, 0.9563], ["La", "2e", 0.3519, 0.25, 0.5509], ["La", "2e", 0.5751, 0.25, 0.9077], ["La", "2e", 0.7391, 0.25, 0.2214], ["La", "2e", 0.8024, 0.25, 0.741], ["Rh", "2e", 0.0284, 0.25, 0.1667], ["Rh", "2e", 0.3439, 0.25, 0.9224], ["Rh", "2e", 0.8147, 0.25, 0.5017], ["Te", "2e", 0.4338, 0.25, 0.3167]], "relaxed_in": "r²SCAN", "before_relaxation": {"source": "a calculated one from the Alexandria database", "space_group": "P2_1/m", "cell": {"a": 12.179, "b": 4.249, "c": 12.451, "beta": 107.51}, "sites": [["La", "2e", 0.0226, 0.25, 0.3907], ["La", "2e", 0.1103, 0.25, 0.9516], ["La", "2e", 0.3467, 0.25, 0.5391], ["La", "2e", 0.5754, 0.25, 0.9054], ["La", "2e", 0.7172, 0.25, 0.2249], ["La", "2e", 0.7943, 0.25, 0.74], ["Rh", "2e", 0.0404, 0.25, 0.1643], ["Rh", "2e", 0.3469, 0.25, 0.9267], ["Rh", "2e", 0.8221, 0.25, 0.5077], ["Te", "2e", 0.4474, 0.25, 0.317]]}}, "values": {"formation_energy_eV_per_atom": -0.885, "energy_above_hull_meV_per_atom": 18, "cohesive_energy_eV_per_atom": 5.1, "band_gap_eV": 0.0, "states_at_fermi_level_per_eV_per_atom": 0.68, "unenhanced_sommerfeld_coefficient_mJ_per_K2_per_mol_of_atoms": 1.59, "density_g_per_cm3": 6.87, "volume_Å3_per_atom": 30.71, "magnetic_order": "none", "formation_energy_with_spin_orbit_eV_per_atom": -0.881, "band_gap_with_spin_orbit_eV": 0.0, "states_at_fermi_level_with_spin_orbit_per_eV_per_atom": 0.68, "dimensions_of_bonding": 3, "is_polar": false, "nearest_neighbours_Å": {"La–Rh": 2.75, "La–Te": 3.37}, "neighbours": {"La1": "4 Rh (2 at 2.82, 1 at 2.89 and 1 at 3.31 Å) and 6 La at 3.54 to 3.74 Å", "La2": "4 Rh (2 at 2.85, 1 at 3.02 and 1 at 3.09 Å) and 5 La (3 at 3.87 and 2 at 3.92 Å)", "La3": "2 Rh at 2.88 Å (95° apart), 3 Te at 3.37 Å and 3 La (1 at 3.74 and 2 at 3.97 Å)", "La4": "3 Rh (1 at 2.90 and 2 at 2.94 Å), 2 Te at 3.48 Å and 4 La (1 at 3.77, 1 at 3.97 and 2 at 3.98 Å)", "La5": "3 Rh (2 at 2.75 and 1 at 3.30 Å, the nearest two 101° apart) and 6 La at 3.60 to 3.97 Å [1 more Rh at 3.82 Å]", "La6": "3 Rh (2 at 2.94 and 1 at 3.02 Å), 2 Te at 3.48 Å and 4 La (2 at 3.73, 1 at 3.87 and 1 at 3.97 Å)", "Rh1": "6 La at 2.85 to 3.09 Å [octahedron, angles 80 to 111°]", "Rh2": "6 La at 2.75 to 3.02 Å [octahedron, angles 83 to 101°]", "Rh3": "7 La at 2.82 to 3.31 Å", "Te": "7 La (3 at 3.37 and 4 at 3.48 Å)"}, "lowest_mixture_of_other_formulas": [{"formula": "La5Rh3", "space_group": "P-1", "share_of_atoms": 0.8, "formation_energy_eV_per_atom": -0.67, "structure_is_from": "Alexandria"}, {"formula": "LaTe", "space_group": "Fm-3m", "share_of_atoms": 0.2, "formation_energy_eV_per_atom": -1.836, "structure_is_from": "the Materials Project"}], "energy_above_that_mixture_meV_per_atom": 18}, "notes_on_the_results": {"notes": ["DFT reaches this structure both by itself and after a learned potential has taken the relaxation's first steps. No distortion of lower symmetry was looked for, except any that an order of spins or orbitals brings, so the crystal may be unstable against one.", "Through its 3 Te, La3 shares edges with 4 La, and corners with 10 La (La–Te–La 74 to 163°). Through their 2 Te, La4 and La6 each share edges with 2 La, and corners with 8 La (La–Te–La 74 to 163°). That count leaves out Rh.", "No lower state came from starting with parallel or opposed spins. The first, coarse run had moments, which died in the relaxation."]}, "run_times": {"relaxation_and_ground_state": ["The learned potential PET-MAD, first guess at the structure, which DFT may not use (20 atoms): 11 s on 4 vCPUs (AMD EPYC).", "r²SCAN single point, 2 runs (20 atoms, 18 k-points, spin-polarised): 3 to 4 s each on one H100 GPU.", "r²SCAN single point, 13 runs (20 atoms): from 31 s (56 k-points, light settings) to 4.6 min (56 k-points, spin-polarised, light settings) on 4 vCPUs, summing to 26 min.", "r²SCAN single point (20 atoms, 56 k-points, spin-polarised, light settings): 46 s on 16 vCPUs (AMD EPYC).", "r²SCAN relaxation, 2 runs (20 atoms, 81 k-points, spin-polarised): 11 s (9 steps) and 13 s (10 steps) on one H100 GPU.", "r²SCAN relaxation (20 atoms, 32 k-points, 8 steps): 2.6 min on 4 vCPUs (Intel Xeon Platinum 8488C).", "r²SCAN single point with band energies (20 atoms, 84 k-points, bands at 146 k-points): 7.1 min on 4 vCPUs (Intel Xeon 6975P-C).", "r²SCAN single point with density of states (20 atoms, 36 k-points, 288-point k-mesh for the density of states): 2.5 min on 4 vCPUs (Intel Xeon 6975P-C).", "r²SCAN+SOC single point with density of states (20 atoms, 36 k-points, 288-point k-mesh for the density of states): 1.8 min on 16 vCPUs (AMD EPYC).", "Together these used 3.2 vCPU-hours and 31 s of an H100."]}}